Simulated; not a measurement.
{"formula": "YSe", "space_group": "Fm-3m", "property": "shifts of the vibrations at Γ with pressure", "method": {"name": "harmonic modes at Γ, from force constants by perturbation theory in r²SCAN, in cells with 2% less and more volume, with the shape and atoms relaxed", "program": "The DFT code, with our own scripts for the modes and their slopes", "known_error": "In our only test on a metal, Sb, the slope was nearly twice the measured one, while in 14 insulators without moments, half of 62 measured slopes, all under 10 cm⁻¹ per GPa, were met within 0.4."}, "notes": ["A Grüneisen parameter is −d ln ν/d ln V, and a slope is that times the frequency over the bulk modulus, both at zero pressure and 0 K.", "In our tests on 20 non-magnetic metals in r²SCAN, 1.5 times the k-points along each axis changed the highest line's Grüneisen parameter by 3% or less in 18, and by 10 and 14% in the other two.", "In our tests, two codes' Grüneisen parameters differed by up to 0.15 for lines above 170 cm⁻¹, and mostly by up to 0.4 for those from 90 to 150, and none under 90 was compared.", "The k-points can move a metal's low modes far: in our tests a denser mesh raised one by half in one metal, and made a large imaginary one real in another."], "caution": "Some of these results are doubtful; see the notes after them.", "values": {"highest_mode_slope_cm-1_per_GPa": 4.7, "highest_mode_gruneisen_parameter": 1.93, "least_gruneisen_parameter_of_modes_from_50_cm-1": 1.93, "modes": [{"frequency_cm-1": 206, "symmetry": "T1u", "allowed_in": "infrared", "gruneisen_parameter": 1.93, "slope_cm-1_per_GPa": 4.7, "kinetic_energy_and_motion": "Se 53%, Y 47%"}], "bulk_modulus_GPa": 84}, "measured": ["Measured: bulk modulus 82 GPa (powder, high-pressure energy-dispersive XRD)."], "structure": {"cell": {"a": 5.76}, "sites": [["Y", "4a", 0, 0, 0], ["Se", "4b", 0.5, 0.5, 0.5]], "relaxed_in": "r²SCAN", "starting_structure": "a measured one from the Crystallography Open Database"}, "ground_state": {"method": "r²SCAN", "program": "dft", "energy_above_hull_meV_per_atom": 0, "magnetic_order": "none"}, "notes_on_the_results": {"notes": ["If it's really a metal, free electrons largely hide the infrared lines.", "A separate calculation of its harmonic spectrum, by frozen waves, found no imaginary mode at its own wavevectors."]}, "run_times": {"this_property": ["r²SCAN relaxation in a fixed cell, 3 runs (2 atoms, 16×16×16 k-mesh, 1 step): 8 to 9 s each on 4 vCPUs (AMD EPYC), summing to 25 s.", "r²SCAN DFPT Γ-point phonons with their ground state, 3 runs (2 atoms, 16×16×16 k-mesh): 24 to 27 s each on 16 vCPUs (AMD EPYC), summing to 77 s.", "Together these used 22 vCPU-minutes."]}}